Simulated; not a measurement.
{"formula": "TiZn6Al", "space_group": "Cmmm", "property": "electric field gradients and quadrupole couplings", "method": {"name": "r²SCAN", "program": "dft", "known_error": "In our tests on 74 crystals, 83 quadrupole couplings of various elements lay typically 10% from the measured ones, and within 25% four times in five, though small ones can be far off."}, "notes": ["The gradients are for atoms at rest. Vzz is the tensor's principal value of largest size. A coupling is the size of eQVzz/h, for the isotope's tabulated quadrupole moment Q (Stone, IAEA, INDC(NDS)-0833, 2021). A site's number counts its element's sites in the structure's order."], "caution": "Some of these results are doubtful; see the notes after them.", "values": {"sites": {"Ti": {"Vzz_1e21_V_per_m2": 2.66, "asymmetry": 0.98, "isotope": "49Ti", "quadrupole_coupling_size_MHz": 15.9, "highest_NQR_line_MHz": 3.06}, "Zn1": {"Vzz_1e21_V_per_m2": -6.15, "asymmetry": 0.16, "isotope": "67Zn", "quadrupole_coupling_size_MHz": 18.1, "highest_NQR_line_MHz": 5.41}, "Zn2": {"Vzz_1e21_V_per_m2": 3.32, "asymmetry": 0.19, "isotope": "67Zn", "quadrupole_coupling_size_MHz": 9.79, "highest_NQR_line_MHz": 2.92}, "Zn3": {"Vzz_1e21_V_per_m2": -3.3, "asymmetry": 0.68, "isotope": "67Zn", "quadrupole_coupling_size_MHz": 9.74, "highest_NQR_line_MHz": 2.71}, "Al": {"Vzz_1e21_V_per_m2": 3.38, "asymmetry": 0.07, "Vzz_axis": "along b", "isotope": "27Al", "quadrupole_coupling_size_MHz": 12.0, "highest_NQR_line_MHz": 3.59}}}, "structure": {"cell": {"a": 6.531, "b": 8.703, "c": 4.146}, "sites": [["Ti", "2a", 0, 0, 0], ["Zn", "4e", 0.25, 0.25, 0], ["Zn", "4h", 0.2788, 0, 0.5], ["Zn", "4j", 0, 0.2194, 0.5], ["Al", "2b", 0.5, 0, 0]], "relaxed_in": "r²SCAN", "starting_structure": "a calculated one from the Alexandria database"}, "ground_state": {"method": "r²SCAN", "program": "dft", "energy_above_hull_meV_per_atom": 106, "magnetic_order": "none"}, "notes_on_the_results": {"notes": ["By Löwdin's projections, Al's p orbital along the axis of Vzz holds 1.00 electrons, and the two across it 1.18 each on average. These counts move charge from anions to cations, so they compare only between sites with like neighbours, and to about 0.03 electron. In our tests an imbalance of under 0.2 electron followed the gradient poorly.", "At Ti, Zn1, Zn2 and Zn3, a coarser mesh of k-points may change the gradient by up to a quarter, or by 0.04 × 10²¹ V/m² where it is small.", "Where the asymmetry is near 1, Vzz's sign and axis say little."]}, "run_times": {"this_property": ["r²SCAN single point with electric field gradients, 2 runs (8 atoms): 11 s (1,600 k-points) and 36 s (3,380 k-points) on 16 vCPUs.", "r²SCAN single point (8 atoms, 720 k-points): 31 s on 4 vCPUs (Intel Xeon).", "Together these used 15 vCPU-minutes."]}}